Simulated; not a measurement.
{"formula": "ScIr2", "space_group": "Fd-3m", "property": "surface energy and work function", "of": {"face": "(1 0 0)", "termination": "half a plane of Ir, with Sc at 0.92 Å beneath it as cut"}, "method": {"name": "r²SCAN on a slab", "program": "dft", "known_error": "In our r²SCAN tests, work functions were 0.2 eV too low on average and up to 0.7 (37 faces of 16 crystals), and five elements' mean surface energies within 21% of measurement; compounds' are untested."}, "notes": ["The surface stress is rough: in our test on one face of a metal, it went from 0.8 to 1.9 N/m with the mesh and the thickness.", "The cut leaves half of one plane on each side, and a face that ends in a whole plane can have very different values.", "The cut breaks 36.9 Sc–Ir (3.05 Å), 14.8 Ir–Ir (2.60 Å) and 7.4 Sc–Sc (3.19 Å) bonds per nm², for the two new faces together.", "The slab is bare and stoichiometric. A learned potential (PET-OMat) chose its cut and starting positions, from which r²SCAN relaxed it, with its middle held. A reconstruction may have been missed, and no other thickness was tried.", "The values leave out spin–orbit coupling.", "The remaining notes are on the crystal's structure and ground state.", "A real form can lie above another if it is made at high pressure or temperature. DFT can also misrank two forms, as r²SCAN puts rutile above anatase, and hcp Co above bcc."], "caution": "The crystal's structure or ground state is in some doubt; see the notes after the results.", "values": {"surface_energy_J_per_m2": 2.3, "work_function_eV": 4.4, "tensile_surface_stress_averaged_over_directions_N_per_m": 2.3, "outer_atoms_move_out_from_slab_middle_A": {"Ir": -0.13}}, "structure": {"origin_choice": 2, "cell": {"a": 7.359}, "sites": [["Sc", "8a", 0.125, 0.125, 0.125], ["Ir", "16d", 0.5, 0.5, 0.5]], "relaxed_in": "r²SCAN", "starting_structure": "a measured one from the Crystallography Open Database", "slab": {"atoms": 48, "thickness_A": 14.7, "surface_cell": {"a": 5.2, "b": 10.41, "gamma": 90.0}}}, "ground_state": {"method": "r²SCAN", "program": "dft", "energy_above_hull_meV_per_atom": 37, "magnetic_order": "none"}, "notes_on_the_results": {"notes": ["Another cut of this face gives 2.32 J/m², as the mean of its two sides.", "Another cut of this face gives 2.24 J/m².", "The remaining notes are on the crystal's structure and ground state.", "The crystal lies 37 meV per atom above another structure of this formula, one from OQMD in space group P6_3/mmc."]}, "run_times": {"this_property": ["The learned potential PET-OMat, first guess at the structure, which DFT may not use (6 atoms): 9 s on 4 vCPUs (AMD EPYC).", "The learned potential PET-OMat, screening and relaxations of candidate slabs, 4 runs (at most 112 atoms): from 62 s (1 face) to 4.0 min (7 faces) on 16 vCPUs, summing to 7.9 min.", "r²SCAN relaxation in a fixed cell, 9 runs (cell with vacuum): from 13 s (24 atoms, 49 k-points, 5 steps) to 3.0 min (60 atoms, 21 k-points, 6 steps) on 16 vCPUs, summing to 10 min.", "r²SCAN single point, 11 runs: from 14 s (24 atoms, 121 k-points, cell with vacuum) to 97 s (12 atoms, 1,100 k-points) on 16 vCPUs, summing to 9.2 min.", "r²SCAN single point, 4 runs: from 34 s (6 atoms, 1,936 k-points) to 2.8 min (12 atoms, 1,056 k-points) on 4 vCPUs, summing to 4.9 min.", "r²SCAN single point (48 atoms, 66 k-points, cell with vacuum): 6 s on one H100 GPU.", "Together these used 7.6 vCPU-hours and 6 s of an H100.", "These runs were for 9 cuts of its faces together."]}}